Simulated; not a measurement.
{"formula": "Ca3Al2Sn2", "space_group": "Immm", "property": "relaxed structure and formation energy", "method": {"name": "r²SCAN", "program": "dft", "known_error": "On alloys and other crystals with few anions or none in our tests, it missed measured formation enthalpies by 0.05 eV per atom and volumes by 1.5% on average. Its competing phases and elements may have used any of our builds. Put on one zero, their energies agreed within 0.13 meV per atom in nine of ten, but about one magnetic run in fifty ended in another state."}, "notes": ["A learned potential took the relaxation's first steps, and DFT finished it. No distortion of lower symmetry was looked for, except any that an order of spins or orbitals brings, so the crystal may be unstable against one.", "The values with spin–orbit coupling rest on a further run, with no atom moved. All the others leave it out.", "The hull is built from a list of measured and predicted phases of these elements, in the same method. Most of those were relaxed by a learned potential and then loosely by DFT, which in a few left the potential's cell as it was.", "The states at the Fermi level are averaged over about 0.1 eV.", "A label such as Ca1 counts that element's sites, in the structure's order.", "The formation energy is relative to fcc Ca, fcc Al and grey Sn.", "Our list of phases has no other structure of this formula, so none was compared.", "r²SCAN puts grey tin, the reference for Sn, about 0.1 eV per atom too far below white tin, the metal (against the real difference in Mehl et al., arXiv:2010.07168). So a metal's formation energy can be about 0.1 eV too high for each Sn atom, as our fit to measured intermetallics also finds, with a wide scatter. That changes its energy above the hull only where elemental Sn is a competing phase."], "structure": {"cell": {"a": 4.375, "b": 4.692, "c": 19.216}, "sites": [["Ca", "2a", 0, 0, 0], ["Ca", "4j", 0.5, 0, 0.1832], ["Al", "4i", 0, 0, 0.435], ["Sn", "4j", 0.5, 0, 0.3543]], "relaxed_in": "r²SCAN", "before_relaxation": {"source": "a calculated one from the Alexandria database", "space_group": "Immm", "cell": {"a": 4.391, "b": 4.673, "c": 19.307}, "sites": [["Ca", "2a", 0, 0, 0], ["Ca", "4j", 0.5, 0, 0.1832], ["Al", "4i", 0, 0, 0.4351], ["Sn", "4j", 0.5, 0, 0.3538]]}}, "values": {"formation_energy_eV_per_atom": -0.574, "energy_above_hull_meV_per_atom": 10, "cohesive_energy_eV_per_atom": 3.42, "band_gap_eV": 0.0, "states_at_fermi_level_per_eV_per_atom": 0.26, "unenhanced_sommerfeld_coefficient_mJ_per_K2_per_mol_of_atoms": 0.62, "density_g_per_cm3": 3.47, "volume_Å3_per_atom": 28.18, "magnetic_order": "none", "formation_energy_with_spin_orbit_eV_per_atom": -0.574, "band_gap_with_spin_orbit_eV": 0.0, "states_at_fermi_level_with_spin_orbit_per_eV_per_atom": 0.27, "dimensions_of_bonding": 3, "is_polar": false, "nearest_neighbours_Å": {"Al–Al": 2.5, "Al–Sn": 2.68, "Ca–Al": 3.27}, "neighbours": {"Ca1": "8 Al at 3.44 Å, 4 Sn at 3.65 Å and 4 Ca at 4.15 Å", "Ca2": "2 Al at 3.27 Å, 5 Sn at 3.29 Å and 6 Ca (4 at 4.11 and 2 at 4.15 Å)", "Al": "1 Al at 2.50 Å, 2 Sn at 2.68 Å and 6 Ca (2 at 3.27 and 4 at 3.44 Å)", "Sn": "2 Al at 2.68 Å (109° apart) and 7 Ca (5 at 3.29 and 2 at 3.65 Å)"}, "lowest_mixture_of_other_formulas": [{"formula": "CaSn", "space_group": "Cmcm", "share_of_atoms": 0.571, "formation_energy_eV_per_atom": -0.75, "structure_is_from": "the Materials Project"}, {"formula": "CaAl2", "space_group": "Fd-3m", "share_of_atoms": 0.429, "formation_energy_eV_per_atom": -0.363, "structure_is_from": "the Materials Project"}], "energy_above_that_mixture_meV_per_atom": 10}, "notes_on_the_results": {"notes": ["The relaxed crystal is itself among the listed phases, one built by analogy with a form of Ca₃Al₂Ge₂.", "No moments survive from a start with parallel spins.", "Its electrons could fill whole bands, but these overlap the next by at least 1.54 eV."]}, "run_times": {"relaxation_and_ground_state": ["The learned potential PET-MAD, first guess at the structure, which DFT may not use (7 atoms): 11 s on 4 vCPUs (AMD EPYC).", "r²SCAN single point, 3 runs (7 atoms): from 10 s (48 k-points, spin-polarised) to 19 s (160 k-points, spin-polarised, light settings) on 4 vCPUs (AMD EPYC), summing to 40 s.", "r²SCAN relaxation, 2 runs (7 atoms): 16 s (200 k-points, 7 steps) and 16 s (512 k-points, 6 steps) on 16 vCPUs.", "r²SCAN single point with band energies (7 atoms, 243 k-points, bands at 220 k-points): 9 s on 16 vCPUs (AMD EPYC).", "r²SCAN single point with density of states (7 atoms, 144 k-points, 1,152-point k-mesh for the density of states): 8 s on 16 vCPUs (AMD EPYC).", "r²SCAN+SOC single point with density of states (7 atoms, 144 k-points, 1,152-point k-mesh for the density of states): 27 s on 16 vCPUs (AMD EPYC).", "Together these used 24 vCPU-minutes."]}}